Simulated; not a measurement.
{"formula": "La5ScAg6", "space_group": "Immm", "property": "plasma frequency and Fermi velocity", "method": {"name": "r²SCAN", "program": "The DFT code and BoltzTraP2 26.3.1", "known_error": "In our tests on 28 metals, its plasma frequencies missed the measured ones by 13% in the median and were mostly too high, most of all in the magnets Fe and FeSn, at 1.7 and 2.6 times the measured."}, "notes": ["BoltzTraP2 interpolated the bands from 5617 irreducible k-points. The sums over the Fermi surface are at 300 K, without spin–orbit coupling. The plasma frequency is Drude's, unscreened. All electrons are taken to have one mean free path λ, which isn't calculated. Correlations that make electrons heavier are left out."], "values": {"plasma_frequency_eV": 3.14, "rms_fermi_velocity_1e5_m_per_s": 3.51, "resistivity_times_mean_free_path_1e-16_ohm_m2": 19.2, "lowest_plasma_frequency_eV": 2.97, "highest_plasma_frequency_eV": 3.32, "resistivity_times_mean_free_path_along_best_axis_1e-16_ohm_m2": 17.3, "resistivity_times_mean_free_path_along_worst_axis_1e-16_ohm_m2": 21.2}, "structure": {"cell": {"a": 5.229, "b": 7.599, "c": 15.857}, "sites": [["La", "2a", 0, 0, 0], ["La", "4i", 0, 0, 0.3256], ["La", "4j", 0.5, 0, 0.1639], ["Sc", "2d", 0.5, 0, 0.5], ["Ag", "4h", 0, 0.2106, 0.5], ["Ag", "8l", 0, 0.2739, 0.1517]], "relaxed_in": "r²SCAN", "starting_structure": "a calculated one from the Alexandria database"}, "ground_state": {"method": "r²SCAN", "program": "dft", "energy_above_hull_meV_per_atom": 28, "magnetic_order": "none"}, "notes_on_the_results": {"notes": ["The plasma frequency is 3.32 eV along a, 3.12 along b and 2.97 along c, with a root mean square of 3.14. On their own k-mesh, these sums have 0.80 states per eV and atom at the Fermi level.", "The resistivity times λ is 17.3 × 10⁻¹⁶ Ω m² along a, 19.6 along b and 21.2 along c, with a harmonic mean of 19.2."]}, "run_times": {"this_property": ["r²SCAN single point with band energies, 19 runs (12 atoms, 144 k-points): from 9 s (bands at 50 k-points) to 60 s (bands at 803 k-points) on 16 vCPUs (AMD EPYC), summing to 14 min.", "BoltzTraP2, band interpolation and Boltzmann transport, 5 runs (12 atoms): from 3 s (9 bands, 50 irreducible k-points) to 26 s (10 bands, 2,002 irreducible k-points) on 4 vCPUs (Intel Xeon), summing to 41 s.", "BoltzTraP2, band interpolation and Boltzmann transport (12 atoms, 10 bands, 5,617 irreducible k-points): 1.7 min on 32 vCPUs (Intel Xeon).", "Together these used 4.8 vCPU-hours."]}}